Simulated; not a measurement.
{"title": "H₂O breaking the Si–C back bond of (*C)₂Si(OH)₂, with a second H₂O as the proton's relay, on 4H-SiC(0001), with one H on each top Si atom (after 1 H₂O)", "sort": "cleavage of a back bond", "process": "chemical etching, by neutral molecules or atoms in a vacuum, with no ions, light or solvent", "equation": "(*C)₂Si(OH)₂ + H₂O(g) + H₂O(g) → (*C)Si(OH)₃ + *CH + H₂O(g)", "notation": "A star marks an atom that is bound to the rest of the solid, a dot a dangling bond, and (g) one molecule or atom in the gas.", "surface": "4H-SiC(0001), with one H on each top Si atom. On the reacting Si atom, OH took the place of H. The surface had already been through (*C)₃Si(OH) + H₂O(g) → (*C)₂Si(OH)₂ + *CH. Each earlier step gave the lowest such product that a search found, whatever its barrier.", "molecules": ["H₂O, water"], "series": [{"series": "A molecule breaks one of a surface atom's bonds (the etchant: H₂O; the surface: 4H-SiC(0001), with one H on each top Si atom; the site: 1; the bond: to *C (a back bond); the atom's end groups: (OH)₂; the atom's bonds to the solid: 2; the earlier steps: 1 × H₂O)", "what_changes": "the proton's relay", "here": "H₂O"}, {"series": "A molecule breaks one of a surface atom's bonds (the etchant: H₂O; the proton's relay: H₂O; the atom's end groups: (OH)₂; the atom's bonds to the solid: 2; the earlier steps: 1 × H₂O; the kind of bond: one to the solid)", "what_changes": "the surface and its site, and where an atom has unlike bonds the one that breaks", "here": "4H-SiC(0001), with one H on each top Si atom; site 1; (*C)₂Si(OH)₂; bond to *C (a back bond)"}, {"series": "A molecule breaks one of a surface atom's bonds (the etchant: H₂O; the proton's relay: H₂O; the surface: 4H-SiC(0001), with one H on each top Si atom; the site: 1; the atom's end groups at first: (OH); the kind of bond: one to the solid; the earlier steps' gas: H₂O)", "what_changes": "the number of earlier steps on that atom", "here": "1, (*C)₂Si(OH)₂, bond to *C (a back bond)"}], "method": {"slab": "The slab was cut from the bulk crystal, with 4 bilayers and an H-capped back. The lowest bilayer and its H are held. For this record DFT relaxed all but the 36 held atoms of the slab's 124 (Si₄₈C₄₈H₂₆O₂), in a periodic cell of 10.65 by 10.65 Å at 120° (0.98 nm²) that is 27.5 Å high. The cell's sides and the held atoms' places were set beforehand, with our DFT code, another plane-wave PAW code.", "dft": "Plane-wave PAW DFT in VASP 6.6.1, with a cutoff of 500 eV, the Γ point alone, Gaussian smearing of 0.01 eV and a dipole correction. Each gas is one molecule in a box, at the same cutoff. The PAW datasets are VASP's C_GW_new, H_GW, O_GW_new and Si, whose projectors are applied in real space on slabs. Structures were converged on r²SCAN+rVV10's own forces, to 0.03 eV/Å unless a doubt says otherwise, by our optimiser, in which a learned potential only chooses the next point. Each energy is then a single point from a fresh start, with its total moment held at a whole number. Where a closed shell on a slab had orbitals that polarise easily, or a narrow gap, a start with opposed moments was tried too, and a triplet if that won, if the gap was narrow or, in r²SCAN+rVV10, if one atom had filled and empty levels close together. A molecule with a small gap was tried at other total moments. Other methods began from r²SCAN+rVV10's moments, and on a slab kept an open shell's total. The lowest state is given, and that search can miss a lower one. The values in HSE06-D3(BJ), rev-vdW-DF2 and RPBE are such single points on r²SCAN+rVV10's structures, and not those methods' own minima or saddles. RPBE has no dispersion term, so can put a state that dispersion binds, as it does a large adsorbed molecule, far too high. Short launches in RPBE start each run, seed its spins, and print the charges of r²SCAN+rVV10's orbitals, which they then hold still. Their energies and forces, of which VASP can warn, aren't used. HSE06's exact exchange is on VASP's coarser grid (PRECFOCK = Fast), which by an estimate puts about 1% of such cases off by 0.02 to 0.05 eV, or over 10% of a small value.", "search": "Paths were searched with the potential PET-MAD (PET-MAD-S 1.6, learned from r²SCAN without spin), with D3(BJ) added. From 2 choices of reacting atoms it relaxed 204 poses with the bonds half made, tried to climb from 36 of them to saddles, and drove the bonds from 16 other starts, and found 16 paths, repeats included. 5 of the lowest paths were then tried in DFT. The record gives one that runs downhill from the gas if there is one, and otherwise the lowest, preferring those without side reactions. Each saddle has a negative curvature in DFT, and was followed down on both sides. A lower path, or another reaction altogether, may exist. Any barrier between the gas and the path's start wasn't searched for in DFT. Beside those counts, a second search from 32 new starts, with another learned potential, offered DFT no further path. The lowest product was also sought by a second search, from new starts. Adsorbed forms were then sought again, by 236 relaxations on PET-MAD, this time also keeping those in which a proton passes to a base. DFT relaxed none of the new forms.", "zero_point_terms": "They are harmonic, from the vibrations of 20 atoms at and around the reacting bonds, with all the others held. DFT's are from central differences of 0.03 Å, which soften the turning of an X–H, so that a free H₂'s or HF's reads up to about 200i cm⁻¹. "}, "known_errors": ["Where 17 saddles from the same search were set against experiments, mostly for small molecules on silicon and metals, r²SCAN+rVV10's energy from the gas was off by 0.38 eV on average (70% of their mean size), and too low in 16. Against seven measured activation energies of eliminations from silanes, halodisilanes and germanes in the gas, r²SCAN+rVV10 with zero-point terms was off by 0.18 eV on average (8%), and missed our mark on the changes between like reactions (0.28 eV off, or about 100% of their mean size). On those molecules ωB97M-V (7%) and CCSD(T) (5%) met our marks. The highest step of one atom's removal didn't predict the measured activation energies of eight whole etches of Si and SiO₂, and missed our mark. Three of those, all by halogens or their atoms, had a stage for which no path to a stable product was found, and the other five were off by 0.8 eV on average (about 80%). These checks, and any counts of repeated searches, are from calculations in our DFT code, another code. The quickest 26 of 28 steps that were searched afresh in both codes had the same sort of outcome, though in one a search found only a part of the path. Their r²SCAN+rVV10 barriers and other energies differed by a mean 0.018 eV (under 2%), and by at most 0.05 eV but for two reaction energies (0.13 and 0.28 eV), whose searches probably found different products. The other 2 weren't compared.", "In a random 44 steps with a whole barrier, a harder search from another seed moved that by a mean 0.04 eV (3%), and lowered no highest saddle by over 0.05 eV, but in two it found only a barrier 0.3 or 0.5 eV (5 or 48%) higher. Of eight with a partial or stray path, it lowered one by 1.05 eV (75% of those barriers' mean). Of 11 with no barrier, it gave a saddle in one. ", "Energies are electronic ones, extrapolated to no smearing, with no zero-point, thermal or entropy terms and no spin–orbit coupling. They hold for this slab and coverage, and the slab's size wasn't varied for this case.", "A lower adsorbed form may still lie nearby. ", "A surface that earlier steps prepared may not be in its lowest form. ", "An earlier step can leave the site far uphill, by up to 4 eV on diamond and SiC and about 1 eV on H-ended (110) faces of Si and Ge. The next step can relieve that strain, which may then be half or more of its reaction energy."], "doubts": ["Some of these results are doubtful; see the notes after them."], "reacting_bonds": {"mechanism_searched": "The reacting Si atom gains OH, and the C atom from which it parts gains H. The proton goes by way of a second H₂O, which takes it and gives up one of its own.", "site_and_mechanism": "by a relay", "bonds_to_form": ["Si85–O125", "O128–H126", "C82–H129"], "bonds_to_break": ["O125–H126", "O128–H129", "Si85–C82"]}, "outcome": "Two saddles were found on the path.", "values": [{"quantity": "barrier", "definition": "The energy of saddle 2 less that of the adsorbed complex. It's the path's largest rise from a minimum to a later saddle. The path itself starts 1.41 eV above the latter, and no barrier between those two was calculated.", "eV": {"r²SCAN+rVV10": 2.74, "HSE06-D3(BJ)": 2.87, "rev-vdW-DF2": 2.87, "RPBE": 3.19}, "agreement": "The slab's 3 methods with dispersion span 0.13 eV, or 5% of r²SCAN+rVV10's value.", "zero_point_term_to_add_eV": {"r²SCAN+rVV10": -0.03}}, {"quantity": "saddle's energy from the gas", "definition": "The energy of saddle 2 less that of the reactants apart. It's negative where the saddle lies below the gas's level.", "eV": {"r²SCAN+rVV10": 1.72, "HSE06-D3(BJ)": 1.9, "rev-vdW-DF2": 1.9, "RPBE": 2.76}, "agreement": "The slab's 3 methods with dispersion agree on the sign, and span 0.18 eV, or 10% of r²SCAN+rVV10's value. RPBE, without dispersion, has the same sign as r²SCAN+rVV10.", "zero_point_term_to_add_eV": {"r²SCAN+rVV10": 0.16}}, {"quantity": "reverse barrier", "definition": "The energy of saddle 2 less that of the path's end. It's the largest such rise on the way back from the path's end.", "eV": {"r²SCAN+rVV10": 2.81, "HSE06-D3(BJ)": 2.8, "rev-vdW-DF2": 2.78, "RPBE": 2.98}, "agreement": "The slab's 3 methods with dispersion span 0.03 eV, or 1% of r²SCAN+rVV10's value.", "zero_point_term_to_add_eV": {"r²SCAN+rVV10": -0.02}}, {"quantity": "adsorption energy", "definition": "The energy of the adsorbed complex less that of the reactants apart. It's negative where the gas binds, before it reacts. Only places near the reacting sites were searched.", "eV": {"r²SCAN+rVV10": -1.02, "HSE06-D3(BJ)": -0.98, "rev-vdW-DF2": -0.97, "RPBE": -0.43}, "agreement": "The slab's 3 methods with dispersion agree on the sign, and span 0.05 eV, or 5% of r²SCAN+rVV10's value. RPBE, without dispersion, has the same sign as r²SCAN+rVV10.", "zero_point_term_to_add_eV": {"r²SCAN+rVV10": 0.19}}, {"quantity": "reaction energy", "definition": "The energy of the products apart less that of the reactants apart. It's negative where the step releases energy. The surface after was relaxed from this path's end, and may not be in its lowest form.", "eV": {"r²SCAN+rVV10": -0.58, "HSE06-D3(BJ)": -0.43, "rev-vdW-DF2": -0.41, "RPBE": -0.04}, "agreement": "The slab's 3 methods with dispersion agree on the sign, and span 0.17 eV, or 29% of r²SCAN+rVV10's value. RPBE, without dispersion, has the same sign as r²SCAN+rVV10.", "zero_point_term_to_add_eV": {"r²SCAN+rVV10": 0.09}}, {"quantity": "reaction energy before anything leaves", "definition": "The energy of the path's end less that of the reactants apart.", "eV": {"r²SCAN+rVV10": -1.09, "HSE06-D3(BJ)": -0.91, "rev-vdW-DF2": -0.88, "RPBE": -0.22}, "agreement": "The slab's 3 methods with dispersion agree on the sign, and span 0.21 eV, or 19% of r²SCAN+rVV10's value. RPBE, without dispersion, has the same sign as r²SCAN+rVV10.", "zero_point_term_to_add_eV": {"r²SCAN+rVV10": 0.18}}, {"quantity": "desorption energy of what leaves", "definition": "The energy of the products apart less that of the path's end. It includes the surface's relaxation afterwards, and no barrier to it was searched for.", "eV": {"r²SCAN+rVV10": 0.51, "HSE06-D3(BJ)": 0.48, "rev-vdW-DF2": 0.47, "RPBE": 0.17}, "agreement": "The slab's 3 methods with dispersion agree on the sign, and span 0.04 eV, or 8% of r²SCAN+rVV10's value. RPBE, without dispersion, has the same sign as r²SCAN+rVV10.", "zero_point_term_to_add_eV": {"r²SCAN+rVV10": -0.09}}], "rate_constants": {"about": "log₁₀ of rates in s⁻¹ over one saddle at one site, by harmonic transition-state theory. Each takes its method's energies, and r²SCAN+rVV10's quantum vibrations of the atoms that the zero-point terms cover, with those under 50 cm⁻¹ raised to that. The spread is that of the methods with dispersion. It isn't the whole error, since tunnelling, other paths, anharmonic motion and the other atoms' entropy are left out. None is given where a barrier is too low for the theory, or from a molecule that the method binds by under 3kT. They haven't been checked against measurements, and aren't rates of growth or etching.", "tables": [{"of": "From the adsorbed complex over saddle 2. The molecule can desorb instead, so this doesn't rank gases by how readily they react.", "rates": [{"celsius": 25, "log10_per_second": {"r²SCAN+rVV10": -34.8, "HSE06-D3(BJ)": -37.0, "rev-vdW-DF2": -36.9, "RPBE": -42.3}, "spread_in_decades": 2.2}, {"celsius": 250, "log10_per_second": {"r²SCAN+rVV10": -15.4, "HSE06-D3(BJ)": -16.7, "rev-vdW-DF2": -16.7, "RPBE": -19.7}, "spread_in_decades": 1.3}, {"celsius": 600, "log10_per_second": {"r²SCAN+rVV10": -5.2, "HSE06-D3(BJ)": -6.0, "rev-vdW-DF2": -6.0, "RPBE": -7.8}, "spread_in_decades": 0.8}]}, {"of": "Backwards from the path's end over saddle 2. The molecule can desorb instead, so this doesn't rank gases by how readily they react.", "rates": [{"celsius": 25, "log10_per_second": {"r²SCAN+rVV10": -35.6, "HSE06-D3(BJ)": -35.4, "rev-vdW-DF2": -35.0, "RPBE": -38.4}, "spread_in_decades": 0.6}, {"celsius": 250, "log10_per_second": {"r²SCAN+rVV10": -15.5, "HSE06-D3(BJ)": -15.5, "rev-vdW-DF2": -15.2, "RPBE": null}, "spread_in_decades": 0.3}, {"celsius": 600, "log10_per_second": {"r²SCAN+rVV10": -5.0, "HSE06-D3(BJ)": -4.9, "rev-vdW-DF2": -4.8, "RPBE": null}, "spread_in_decades": 0.2}]}]}, "notes": ["A separate search over sites and conformers found no product of this equation alone that lies more than 0.05 eV below this path's."], "states": {"about": "All of these are r²SCAN+rVV10's, unless a key names another method. An atom's number is its place in the cell, and a bonded neighbour is any atom within about 1.3 times the sum of the covalent radii, which at a saddle can be a mere contact. Energies count from the surface before the step, with any arriving gas far away. An imaginary wavenumber is from DFT's curvature along a direction that the optimiser's model gave, so its size is roughly a lower limit. Stiff vibrations are the harmonic ones above 1300 cm⁻¹, of the atoms around the reacting bonds alone. A slab's gap and edges are those of the whole thin slab at its k-points, surface states and underside included, so they aren't the material's own. Where a molecule has no bound empty level, its LUMO is a state of its box. The dipole is the whole cell's, and is positive where its positive end is on top. Bader's charges are from VASP's smooth valence density, in basins that critic2 found, and in tests lay up to 0.23 e from those of our DFT code (about 6% of Si's, and 10% of H's). ", "in_order": [{"state": "the surface before the step", "is": "a minimum", "lengths_Å": {"Si85–C82": 1.91}, "stiff_vibrations_per_cm": [2180, 2188, 2196, 3791, 3848], "bonded_neighbours_Å": {"C82": "Si94 1.88, Si96 1.89, Si85 1.91, Si70 1.96", "Si85": "O122 1.66, O120 1.66, C73 1.91, C82 1.91"}, "bader_charges_e": {"C82": -2.71, "Si85": 2.96}, "gap_eV": {"r²SCAN+rVV10": 2.78, "HSE06-D3(BJ)": 3.38}, "band_edges_from_the_vacuum_eV": {"r²SCAN+rVV10": {"highest_filled": -5.89, "lowest_empty": -3.11}, "HSE06-D3(BJ)": {"highest_filled": -6.29, "lowest_empty": -2.91}}, "dipole_e_Å": -0.91}, {"state": "the first arriving gas", "is": "a molecule of H₂O", "lengths_Å": {"O125–H126": 0.96}, "stiff_vibrations_per_cm": [1629, 3778, 3882], "bonded_neighbours_Å": {"O125": "H126 0.96, H127 0.96", "H126": "O125 0.96"}, "bader_charges_e": {"O125": -1.25, "H126": 0.62}, "homo_lumo_gap_eV": {"r²SCAN+rVV10": 7.19, "HSE06-D3(BJ)": 7.95}}, {"state": "the second arriving gas", "is": "a molecule of H₂O", "lengths_Å": {"O128–H129": 0.96}, "stiff_vibrations_per_cm": [1629, 3778, 3882], "bonded_neighbours_Å": {"O128": "H129 0.96, H130 0.96", "H129": "O128 0.96"}, "bader_charges_e": {"O128": -1.25, "H129": 0.62}, "homo_lumo_gap_eV": {"r²SCAN+rVV10": 7.19, "HSE06-D3(BJ)": 7.95}}, {"state": "the adsorbed complex", "is": "a minimum off the path, the lowest that was found with the gas whole, which may lie at another site", "energy_eV": -1.02, "lengths_Å": {"O128–H126": 1.72, "O125–H126": 0.99, "O128–H129": 0.97, "O125–H121": 1.75, "O125–H124": 2.06}, "bonded_neighbours_Å": {"H121": "O120 0.98", "H124": "O122 0.97", "O125": "H127 0.96, H126 0.99", "H126": "O125 0.99", "O128": "H130 0.97, H129 0.97", "H129": "O128 0.97"}, "bader_charges_e": {"H121": 0.67, "H124": 0.68, "O125": -1.32, "H126": 0.69, "O128": -1.26, "H129": 0.63, "sum over the atoms from the gas": 0.02}, "gap_eV": {"r²SCAN+rVV10": 2.78, "HSE06-D3(BJ)": 3.38}, "dipole_e_Å": -0.58}, {"state": "the path's start", "is": "a minimum", "energy_eV": 0.38, "lengths_Å": {"Si85–O125": 1.82, "O128–H126": 1.49, "C82–H129": 4.01, "O125–H126": 1.04, "O128–H129": 0.97, "Si85–C82": 2.05}}, {"state": "saddle 1", "is": "a saddle", "energy_eV": 1.06, "lengths_Å": {"Si85–O125": 1.75, "O128–H126": 1.48, "C82–H129": 4.4, "O125–H126": 1.05, "O128–H129": 0.97, "Si85–C82": 3.08}, "angles_deg": {"H126–O125–Si85": 109, "C82–Si85–O125": 83, "O125–H126–O128": 169, "H129–O128–H126": 112, "O128–H129–C82": 86, "Si85–C82–H129": 63}, "bonded_neighbours_Å": {"C82": "Si96 1.78, Si94 1.81, Si70 1.83", "Si85": "O120 1.63, O122 1.65, O125 1.75, C73 1.93", "O125": "H127 1.02, H126 1.05, Si85 1.75", "H126": "O125 1.05", "O128": "H129 0.97, H130 0.98", "H129": "O128 0.97"}, "bader_charges_e": {"C82": -2.66, "Si85": 3.0, "O125": -1.43, "H126": 0.68, "O128": -1.27, "H129": 0.65}, "gap_eV": {"r²SCAN+rVV10": 2.18, "HSE06-D3(BJ)": 2.77}, "dipole_e_Å": -0.7}, {"state": "intermediate 1", "is": "a minimum", "energy_eV": 0.93, "lengths_Å": {"Si85–O125": 1.71, "O128–H126": 1.36, "C82–H129": 3.88, "O125–H126": 1.1, "O128–H129": 0.98, "Si85–C82": 3.55}}, {"state": "saddle 2", "is": "a saddle", "energy_eV": 1.72, "lengths_Å": {"Si85–O125": 1.68, "O128–H126": 1.07, "C82–H129": 2.07, "O125–H126": 1.38, "O128–H129": 1.02, "Si85–C82": 3.88}, "angles_deg": {"H126–O125–Si85": 107, "C82–Si85–O125": 67, "O125–H126–O128": 154, "H129–O128–H126": 96, "O128–H129–C82": 163, "Si85–C82–H129": 51}, "bonded_neighbours_Å": {"C82": "Si96 1.80, Si94 1.81, Si70 1.85", "Si85": "O120 1.63, O122 1.66, O125 1.68, C73 1.92", "O125": "H127 0.97, Si85 1.68", "H126": "O128 1.07", "O128": "H130 1.00, H129 1.02, H126 1.07", "H129": "O128 1.02"}, "bader_charges_e": {"C82": -2.65, "Si85": 3.07, "O125": -1.45, "H126": 0.68, "O128": -1.3, "H129": 0.63}, "gap_eV": {"r²SCAN+rVV10": 2.17, "HSE06-D3(BJ)": 2.76}, "dipole_e_Å": -0.84}, {"state": "the path's end", "is": "a minimum", "energy_eV": -1.09, "lengths_Å": {"Si85–O125": 1.64, "O128–H126": 0.97, "C82–H129": 1.09, "O125–H126": 2.09, "O128–H129": 4.15, "Si85–C82": 3.56}, "bonded_neighbours_Å": {"C82": "H129 1.09, Si94 1.85, Si96 1.86, Si70 1.88", "Si85": "O122 1.61, O120 1.64, O125 1.64, C73 1.95", "O125": "H127 0.96, Si85 1.64", "H126": "O128 0.97", "O128": "H130 0.96, H126 0.97", "H129": "C82 1.09"}, "bader_charges_e": {"C82": -2.09, "Si85": 3.09, "O125": -1.46, "H126": 0.65, "O128": -1.26, "H129": 0.02}, "gap_eV": {"r²SCAN+rVV10": 2.81, "HSE06-D3(BJ)": 3.41}, "dipole_e_Å": -0.93}, {"state": "the surface after the step", "is": "a minimum", "lengths_Å": {"Si85–O125": 1.63, "C82–H129": 1.09, "Si85–C82": 3.53}, "stiff_vibrations_per_cm": [2185, 2205, 2215, 3150, 3817, 3822, 3830], "bonded_neighbours_Å": {"C82": "H129 1.09, Si94 1.85, Si96 1.86, Si70 1.88", "Si85": "O122 1.63, O125 1.63, O120 1.64, C73 1.94", "O125": "H127 0.96, Si85 1.63", "H129": "C82 1.09"}, "bader_charges_e": {"C82": -2.07, "Si85": 3.1, "O125": -1.45, "H129": 0.0}, "gap_eV": {"r²SCAN+rVV10": 2.81, "HSE06-D3(BJ)": 3.42}, "band_edges_from_the_vacuum_eV": {"r²SCAN+rVV10": {"highest_filled": -5.64, "lowest_empty": -2.83}, "HSE06-D3(BJ)": {"highest_filled": -6.05, "lowest_empty": -2.63}}, "dipole_e_Å": -0.78}, {"state": "the leaving gas", "is": "a molecule of H₂O", "lengths_Å": {"O128–H126": 0.96}, "stiff_vibrations_per_cm": [1630, 3777, 3880], "bonded_neighbours_Å": {"H126": "O128 0.96", "O128": "H130 0.96, H126 0.96"}, "bader_charges_e": {"H126": 0.61, "O128": -1.22}, "homo_lumo_gap_eV": {"r²SCAN+rVV10": 7.2, "HSE06-D3(BJ)": 7.95}}]}, "structures": {"about": "Positions in Å of the reacting groups and the atoms that hold them, with the vacuum along +z. The minima and saddles are r²SCAN+rVV10's. The slab is periodic in its plane, so two bonded atoms may be printed a cell apart.", "the path's start": "Si70 7.12 3.09 12.87; C73 9.78 4.54 14.82; C82 7.15 3.03 14.83; Si85 8.15 4.34 16.04; Si94 5.32 3.03 15.33; Si96 8.00 1.43 15.24; O120 8.56 5.80 16.87; O122 6.66 4.42 16.91; H123 7.54 5.36 14.69; O125 8.83 3.32 17.39; H126 8.13 2.81 17.97; H127 9.71 2.90 17.30; O128 6.92 2.35 18.71; H129 6.68 1.45 18.48; H130 6.32 2.91 18.17", "saddle 1": "Si70 7.10 3.06 12.85; C73 9.83 4.61 15.08; C82 7.09 2.96 14.68; Si85 8.80 4.53 16.71; Si94 5.38 3.05 15.25; Si96 7.96 1.48 15.13; O120 9.57 5.33 17.90; O122 7.24 4.97 17.06; H123 7.46 5.28 14.84; O125 8.71 3.02 17.60; H126 7.94 3.09 18.31; H127 8.48 2.15 17.12; O128 6.70 3.24 19.09; H129 6.08 2.51 18.94; H130 6.38 3.95 18.51", "saddle 2": "Si70 7.09 3.07 12.88; C73 9.97 4.60 15.13; C82 7.02 2.98 14.73; Si85 9.70 4.58 17.03; Si94 5.28 2.99 15.20; Si96 7.96 1.53 15.23; O120 11.03 4.67 17.97; O122 8.69 5.77 17.60; H123 7.59 5.32 14.97; O125 8.84 3.33 17.76; H126 7.52 3.72 17.79; H127 8.94 2.41 17.47; O128 6.68 4.31 17.47; H129 6.76 4.06 16.48; H130 7.12 5.20 17.54", "the path's end": "Si70 7.09 3.05 12.78; C73 9.90 4.61 15.06; C82 7.06 2.93 14.66; Si85 9.26 4.60 16.90; Si94 5.32 3.05 15.27; Si96 8.00 1.43 15.26; O120 10.52 4.57 17.96; O122 8.28 5.84 17.18; H123 7.62 5.45 15.00; O125 8.39 3.28 17.37; H126 6.77 3.97 18.50; H127 8.89 2.58 17.79; O128 6.46 4.81 18.87; H129 7.63 3.78 15.02; H130 5.55 4.90 18.58"}, "notes_on_the_results": {"doubts": ["It ends on a hexagonally stacked bilayer, which is one of this polytype's two sorts of terrace.", "The path's start lies 1.41 eV above the adsorbed complex. No path up to it was converged, so a higher saddle may lie there."]}, "run_times": ["relaxations with the learned potential PET-MAD and D3(BJ), 2 runs (121 to 124 atoms): 88 to 375 s each on 8 vCPUs (AMD EPYC).", "r²SCAN+rVV10 relaxation in VASP, with the learned potential PET-MAD choosing the steps (121 atoms): 442 s on 16 vCPUs (AMD EPYC).", "r²SCAN+rVV10 single point in VASP, after a rough start in RPBE, 23 runs (121 to 130 atoms): 179 to 372 s each on 32 vCPUs (AMD EPYC, Intel Xeon).", "search for the lowest product with the learned potential PET-MAD and D3(BJ), 3 runs (124 to 130 atoms): 429 to 845 s each on 16 vCPUs (AMD EPYC).", "r²SCAN+rVV10 relaxation in VASP, with the learned potential PET-MAD choosing the steps, 17 runs (121 to 130 atoms): 156 to 1,568 s each on 32 vCPUs (AMD EPYC, Intel Xeon).", "r²SCAN+rVV10 relaxation of a molecule in VASP, with the learned potential PET-MAD choosing the steps, 2 runs (3 atoms): 68 to 79 s each on 8 vCPUs (AMD EPYC).", "r²SCAN+rVV10 single point of a molecule in VASP, after a rough start in RPBE, 2 runs (3 atoms): 91 to 104 s each on 8 vCPUs (AMD EPYC).", "search for the step's paths with the learned potential PET-MAD and D3(BJ) (130 atoms): 14,572 s on 16 vCPUs (AMD EPYC).", "starts for a second search with the learned potential PET-MAD and D3(BJ) (130 atoms): 503 s on 8 vCPUs (AMD EPYC).", "searches for saddles and their ends with a learned potential, and not DFT (130 atoms): 97 s on one shared H100.", "r²SCAN+rVV10 search for saddles and their ends in VASP, with the learned potential PET-MAD choosing the steps (130 atoms): 5,746 s on 32 vCPUs (AMD EPYC).", "first guesses at the step's saddles with the learned potential PET-MAD and D3(BJ) (127 atoms): 302 s on 16 vCPUs (Intel Xeon).", "relaxations with a learned potential, and not DFT (127 atoms): 79 s on one shared H100.", "checks of the proposed structures with the learned potential PET-MAD and D3(BJ) (127 atoms): 22 s on 8 vCPUs (AMD EPYC).", "rev-vdW-DF2 single point of a molecule in VASP, after a rough start in RPBE, 2 runs (3 atoms): 36 to 38 s each on 8 vCPUs (AMD EPYC, Intel Xeon).", "RPBE single point of a molecule in VASP, after a rough start in RPBE, 2 runs (3 atoms): 19 s each on 8 vCPUs (AMD EPYC, Intel Xeon).", "HSE06-D3(BJ) single point of a molecule in VASP, after a rough start in RPBE, 2 runs (3 atoms): 25 to 28 s each on 8 vCPUs (AMD EPYC, Intel Xeon).", "rev-vdW-DF2 single point in VASP, after a rough start in RPBE, 6 runs (124 to 130 atoms): 123 to 423 s each on 16 vCPUs (AMD EPYC, Intel Xeon).", "RPBE single point in VASP, after a rough start in RPBE, 6 runs (124 to 130 atoms): 125 to 382 s each on 16 vCPUs (AMD EPYC).", "HSE06-D3(BJ) single point in VASP, after a rough start in RPBE, 6 runs (124 to 130 atoms): 250 to 406 s each on 32 vCPUs (AMD EPYC, Intel Xeon).", "r²SCAN+rVV10 force constants by finite differences in VASP, 6 runs (124 to 130 atoms): 4,585 to 6,955 s each on 32 vCPUs (AMD EPYC, Intel Xeon).", "r²SCAN+rVV10 force constants by finite differences in VASP, 2 runs (3 atoms): 365 to 425 s each on 8 vCPUs (AMD EPYC, Intel Xeon).", "search for adsorbed complexes with the learned potential PET-MAD and D3(BJ), 2 runs (130 atoms): 733 to 1,024 s each on 16 vCPUs (AMD EPYC)."]}